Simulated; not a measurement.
{"formula": "CoSi3P3", "space_group": "P2_1", "property": "Pockels effect", "method": {"name": "r²SCAN perturbation theory for χ⁽²⁾, the Raman tensors, the Born charges and the vibrations at Γ, in a clamped cell at 0 K and at low optical frequency", "program": "The DFT code, with our own scripts for combining those by Veithen, Gonze and Ghosez's formula", "known_error": "In our tests on three crystals whose gaps in r²SCAN are under 1.5 eV, CdSe's r was 0.9 times the measured one, GaAs's 1.4 times, and CuCl's had the wrong sign."}, "notes": ["r is in Voigt's notation, with x, y and z along a, b and c. Symmetry gives the entries that aren't listed, and all change sign in the inverted crystal.", "Each largest value is over all polarisations of the light and directions of the field. The field's sense, which isn't given, is the one that makes r positive, and its parts' signs follow that.", "A field E changes the refractive index n by −n³rE/2.", "The electrons' and the ions' parts are given for the six largest entries only.", "The remaining notes are on the crystal's structure and ground state.", "The gap in r²SCAN is typically 20 to 30% too narrow, by our tests."], "structure": {"cell": {"a": 5.903, "b": 5.712, "c": 12.747, "beta": 90.1}, "sites": [["Co", "2a", 0.0078, 0, 0.3784], ["Co", "2a", 0.4811, 0.0689, 0.8852], ["Si", "2a", 0.0634, 0.5364, 0.9276], ["Si", "2a", 0.0792, 0.369, 0.4542], ["Si", "2a", 0.1734, 0.5051, 0.1805], ["Si", "2a", 0.3613, 0.9503, 0.4272], ["Si", "2a", 0.3723, 0.9707, 0.7227], ["Si", "2a", 0.473, 0.9375, 0.1717], ["P", "2a", 0.0252, 0.1264, 0.6739], ["P", "2a", 0.124, 0.1423, 0.9264], ["P", "2a", 0.1315, 0.1107, 0.2196], ["P", "2a", 0.3463, 0.5778, 0.6797], ["P", "2a", 0.4134, 0.6973, 0.9506], ["P", "2a", 0.4391, 0.5527, 0.4277]], "relaxed_in": "r²SCAN", "starting_structure": "a calculated one from the Materials Project"}, "values": {"largest_r_pm_per_V": 1.1, "largest_n3r_pm_per_V": 69.8, "largest_n3r_over_the_permittivity_along_the_field_pm_per_V": 3.53, "of_the_largest_r": {"light_polarised": "along b", "field": "along b", "electrons_part_pm_per_V": 0.83, "ions_part_pm_per_V": 0.27, "clamped_permittivity_along_the_field": 19.7, "vibrations_that_give_most": [{"frequency_cm-1": 445, "part_pm_per_V": 0.09, "kinetic_energy": "52% on Si and 46% on P"}]}, "r_pm_per_V": {"r22": -1.1, "r41": -0.4, "r63": -0.38, "r52": -0.34, "r12": 0.14, "r43": 0.09, "r61": 0.06, "r32": 0.05}, "electrons_parts_pm_per_V": {"r22": -0.83, "r41": -0.34, "r63": -0.35, "r52": -0.33, "r12": 0.04, "r43": 0.05}, "ions_parts_pm_per_V": {"r22": -0.27, "r41": -0.06, "r63": -0.03, "r52": -0.01, "r12": 0.11, "r43": 0.04}, "refractive_indices_for_light_polarised": {"along b": 3.984, "at θ = 81° from z and φ = 0° from x": 4.036, "at θ = 9° from z and φ = 180° from x": 4.095}}, "ground_state": {"method": "r²SCAN", "program": "dft", "energy_above_hull_meV_per_atom": 0, "magnetic_order": "none"}, "notes_on_the_results": {"notes": ["The electrons' response keeps r²SCAN's own gap, which is about 1.5 eV on its k-mesh, though a mesh can miss the band edges. The cell is clamped, as above its acoustic resonances, so the part that a piezoelectric strain adds is left out.", "The product n³r is largest for about the same light and field as r.", "The ratio of n³r to the clamped permittivity along the field is largest for about the same light and field as r."]}, "run_times": {"this_property": ["r²SCAN DFPT Raman tensors and χ⁽²⁾ with their ground state (28 atoms, 32 k-points, 324-point k-mesh for the density and further k-points of its own for the field's response): 9.1 min on 16 vCPUs (AMD EPYC).", "r²SCAN DFPT Γ-point phonons, permittivity and Born charges with their ground state (28 atoms, 40 k-points, 168-point k-mesh for the density and further k-points of its own for the field's response): 3.7 min on 16 vCPUs (AMD EPYC).", "Together these used 3.4 vCPU-hours."]}}